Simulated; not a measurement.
{"formula": "Sr4RuNbO8", "space_group": "Cmmm", "property": "Bader charges", "method": {"name": "r²SCAN, with Bader's analysis of the density", "program": "our DFT code", "known_error": "In our tests on over 100 crystals, our DFT code's and VASP's mean charges of an element differed by 0.01 e in the median, and by about 0.3 e at most, in perchlorates, where our DFT code's match a calculation with all the electrons."}, "notes": ["Sites are numbered by element in the order of the structure's list, and are given only where an element's atoms differ by 0.05 e or more.", "A Bader charge is not an oxidation state: in a salt it's usually smaller, and in an alloy it also counts how the atoms share the space.", "Our own script averages the atoms' charges, and gives any maximum of the density on a bond between two like atoms of a non-metal or metalloid to those atoms.", "The remaining notes are on the crystal's structure and ground state.", "r²SCAN can choose the wrong magnetic order, or give one to a crystal that really has none."], "caution": "The crystal's structure or ground state is in some doubt; see the notes after the results.", "structure": {"cell": {"a": 5.64, "b": 12.631, "c": 5.565}, "sites": [["Sr", "4i", 0, 0.3532, 0], ["Sr", "4j", 0, 0.1437, 0.5], ["Ru", "2a", 0, 0, 0], ["Nb", "2c", 0.5, 0, 0.5], ["O", "4i", 0, 0.163, 0], ["O", "4j", 0, 0.3387, 0.5], ["O", "8o", 0.2545, 0, 0.2529]], "relaxed_in": "r²SCAN", "starting_structure": "a calculated one, made by putting other elements into a structure from the Materials Project or the Crystallography Open Database and relaxing it with the learned potential PET-OMat"}, "values": {"mean_charges_e": {"Sr": 1.6, "Ru": 1.57, "Nb": 2.75, "O": -1.34}, "charges_of_unlike_sites_e": {"O1": -1.36, "O2": -1.42, "O3": -1.29}, "mean_basin_volumes_Å3": {"Sr": 16.7, "Ru": 11.1, "Nb": 8.7, "O": 14.0}}, "ground_state": {"method": "r²SCAN", "program": "our DFT code", "energy_above_hull_meV_per_atom": 13, "magnetic_order": "antiferromagnetic"}, "notes_on_the_results": {"notes": ["The remaining notes are on the crystal's structure and ground state.", "Without a U, the gap in r²SCAN of a compound with moments on an open d shell can be several times too narrow.", "The ground state leaves out spin–orbit coupling, which is strong on Ru, and can change or remove the moments, and with them the order and any gap."]}, "run_times": {"this_property": ["Our DFT code, r²SCAN single point with Bader charges (28 atoms, 252 k-points, spin-polarised): 78 s on 16 vCPUs (AMD EPYC)."]}}